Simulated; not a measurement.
{"formula": "LaNiC2", "space_group": "Amm2", "property": "relaxed structure and ground state", "method": {"name": "vdW-DF3-opt2", "program": "VASP 6.6.1", "in_general": "The crystal is relaxed with density functional theory in VASP, a plane-wave PAW code, using vdW-DF3-opt2, a nonlocal van der Waals functional, with spin. DFT starts from a learned potential's guess (PET-MAD or PET-OMat) where that lies near the starting structure, and from the starting structure too where the guess goes far. A few collinear magnetic orders are tried wherever a moment survives, and the relaxation keeps the starting symmetry unless such an order lowers it. All this is at 0 K, for perfectly ordered crystals, without zero-point energy, spin–orbit coupling or a Hubbard U. VASP gives the energies, forces and stresses, and our own optimiser moves the atoms and the cell, with the stress corrected for the finite cutoff."}, "values": {"volume_Å3_per_atom": 13.74, "density_g_per_cm3": 6.7, "formation_energy_eV_per_atom": -0.323, "band_gap_eV": 0.0, "magnetic_order": "none"}, "structure": {"cell": {"a": 3.959, "b": 4.545, "c": 6.107}, "sites": [["La", "2a", 0, 0, 0], ["Ni", "2b", 0.5, 0, 0.3878], ["C", "4e", 0.5, 0.1498, 0.6983]], "relaxed_in": "vdW-DF3-opt2", "starting_structure": "a calculated one from the Materials Project", "before_relaxation": {"space_group": "Amm2", "cell": {"a": 3.997, "b": 4.539, "c": 6.119}, "sites": [["La", "2a", 0, 0, 0], ["Ni", "2b", 0.5, 0, 0.389], ["C", "4e", 0.5, 0.1496, 0.6991]]}}, "notes_on_the_results": {"notes": ["Relaxed LaNiC₂: space group Amm2, 4 atoms in the primitive cell, 13.74 Å³ per atom, 6.70 g/cm³", "Neighbours: La has 8 C (4 at 2.79 and 4 at 2.81 Å), 6 Ni at 3.09 Å and 4 La at 3.81 Å. Ni has 4 C (2 at 1.97 and 2 at 2.01 Å) and 6 La at 3.09 Å. C has 1 C at 1.36 Å, 2 Ni at 1.97 and 2.01 Å and 4 La (2 at 2.79 and 2 at 2.81 Å). The shortest Ni–Ni distance is 3.81 Å.", "Formation energy: −0.323 eV per atom, from double hcp La (space group P6_3/mmc), ferromagnetic fcc Ni (space group Fm-3m) and graphite (space group P6_3/mmc).", "Magnetism: no moments. No lower state came from starting with parallel or opposed spins.", "Band gap (vdW-DF3-opt2): none, so it is a metal. The density of states at the Fermi level, averaged over about 0.1 eV, is 0.55 per eV per atom."]}, "run_times": {"this_calculation": ["VASP, vdW-DF3-opt2 single point, 11 runs (light settings): from 37 s (4 atoms, 480 k-points) to 2.9 min (8 atoms, 196 k-points, spin-polarised) on 16 vCPUs, summing to 16 min.", "The learned potential PET-OMat, finite-difference Hessian to precondition DFT's relaxation, 2 runs (4 atoms): 9 s each on 4 vCPUs (AMD EPYC).", "VASP, vdW-DF3-opt2 relaxation, 2 runs (4 atoms): 3.0 min (384 k-points, 3 steps) and 5.8 min (2,016 k-points, 4 steps) on 16 vCPUs.", "VASP, vdW-DF3-opt2 single point with band energies (4 atoms, 800 k-points, bands at 312 k-points): 91 s on 16 vCPUs (AMD EPYC).", "Together these used 7.1 vCPU-hours."]}}